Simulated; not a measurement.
{"formula": "C20H18B2N2O12", "space_group": "P-1", "property": "band gap", "method": {"name": "HSE06, without phonons or spin–orbit coupling, but for the values that name the coupling", "program": "dft", "known_error": "In our tests on crystals of molecules or rare-gas atoms, HSE06's gap was 2 to 4.6 eV narrower than our G₀W₀'s and 3.8 narrower than one measured band gap, though 0.3 above one edge of absorption."}, "notes": ["Coordinates of k are in the reciprocal axes of the conventional cell."], "values": {"band_gap_eV": 4.13, "gap_type": "indirect", "valence_top_at": "Γ", "conduction_bottom_at": "zone-boundary point k = (0.5, 0.5, 0.5)", "least_direct_gap_eV": 4.16, "least_direct_gap_at": "zone-boundary point k = (0.5, 0.5, 0.5)", "band_gap_with_spin_orbit_eV": 4.13}, "structure": {"cell": {"a": 6.246, "b": 8.883, "c": 9.462, "alpha": 82.11, "beta": 71.45, "gamma": 88.92}, "sites": [["C", "2i", 0.0066, 0.0622, 0.1293], ["C", "2i", 0.029, 0.381, 0.7186], ["C", "2i", 0.0355, 0.1048, 0.2718], ["C", "2i", 0.0353, 0.3005, 0.6018], ["C", "2i", 0.1635, 0.959, 0.0621], ["C", "2i", 0.1633, 0.8937, 0.9365], ["C", "2i", 0.2002, 0.3551, 0.7839], ["C", "2i", 0.3464, 0.7786, 0.8919], ["C", "2i", 0.369, 0.2525, 0.7324], ["C", "2i", 0.3655, 0.1773, 0.6153], ["H", "2i", 0.0888, 0.6883, 0.4564], ["H", "2i", 0.1995, 0.4156, 0.876], ["H", "2i", 0.1989, 0.1462, 0.4634], ["H", "2i", 0.244, 0.7757, 0.6986], ["H", "2i", 0.2935, 0.9258, 0.1119], ["H", "2i", 0.3138, 0.3678, 0.0816], ["H", "2i", 0.4285, 0.4115, 0.2792], ["H", "2i", 0.5012, 0.2319, 0.783], ["H", "2i", 0.4926, 0.0975, 0.5685], ["B", "2i", 0.1673, 0.5045, 0.2292], ["O", "2i", 0.1214, 0.8214, 0.6414], ["O", "2i", 0.1779, 0.4304, 0.1111], ["O", "2i", 0.202, 0.062, 0.3086], ["O", "2i", 0.3104, 0.4858, 0.312], ["O", "2i", 0.3792, 0.725, 0.7676], ["O", "2i", 0.4579, 0.7403, 0.9775], ["N", "2i", 0.1993, 0.2024, 0.5537]], "relaxed_in": "r²SCAN+rVV10", "starting_structure": "a measured one from the Crystallography Open Database"}, "ground_state": {"method": "r²SCAN+rVV10", "program": "dft", "energy_above_hull_meV_per_atom": 205, "band_gap_eV": 3.16, "magnetic_order": "none"}, "notes_on_the_results": {"notes": ["Spin–orbit coupling doesn't change the gap in r²SCAN on this structure, and so is taken not to change HSE06's."]}, "run_times": {"this_property": ["HSE06 single point with band energies (54 atoms, 12 k-points, bands at 7 k-points): 27 s on 16 vCPUs (AMD EPYC).", "r²SCAN single point, 2 runs (54 atoms): 8 s (24 k-points) and 19 s (96 k-points) on 16 vCPUs (AMD EPYC).", "r²SCAN single point with band energies, 3 runs (54 atoms, 24 k-points): from 10 s (bands at 30 k-points) to 18 s (bands at 86 k-points) on 16 vCPUs (AMD EPYC), summing to 42 s.", "r²SCAN+SOC single point with band energies (54 atoms, 24 k-points, with a search for the band edges over many further k-points): 42 s on 16 vCPUs (AMD EPYC).", "Together these used 37 vCPU-minutes.", "Of these, the runs added for a study of the band edges with spin–orbit coupling (methods run: r²SCAN, r²SCAN+SOC) used 30 vCPU-minutes.", "A calculation may also rest on runs that weren't added for it."]}}